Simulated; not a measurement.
{"formula": "BaWO4", "space_group": "P2_1/c", "property": "spin–orbit splittings at the band edges", "method": {"name": "r²SCAN with spin–orbit coupling", "program": "dft", "known_error": "In our tests on 11 semiconductors with no atom heavier than tellurium, r²SCAN's split-off energies were typically 5% under the measured ones (in Carrier and Wei, arXiv:cond-mat/0403409), while its gaps are usually too narrow, and its spin splittings have had only one test against measurement (Sakano et al., arXiv:1205.3005)."}, "notes": ["The bands, and so the gap, were made self-consistent with spin–orbit coupling, with no atom moved.", "The crystal has an inversion, which with time reversal keeps every level twofold, so no band's spins are split.", "Coordinates of k are in the reciprocal axes of the conventional cell.", "The remaining notes are on the crystal's structure and ground state.", "A real form can lie above another if it is made at high pressure or temperature. DFT can also misrank two forms, as r²SCAN puts rutile above anatase, and hcp Co above bcc.", "In a wide-gap oxide of Ti, V, Nb, Ta, Mo or W, the gap in r²SCAN is typically 0 to 15% below the measured edge of absorption, by our tests."], "values": {"r²SCAN_gap_without_the_coupling_eV": 4.11, "r²SCAN_gap_with_the_coupling_eV": 4.05, "valence_top_at": "Γ", "conduction_bottom_at": "near k = (0.5, 0.38, 0)", "valence_spin_splitting_meV": 0, "valence_spin_splitting_coefficient_α_eV_Å": 0, "conduction_spin_splitting_meV": 0, "conduction_spin_splitting_coefficient_α_eV_Å": 0}, "structure": {"cell": {"a": 7.513, "b": 7.168, "c": 14.758, "beta": 116.23}, "sites": [["Ba", "4e", -0.0002, 0.1539, 0.1574], ["Ba", "4e", 0.4969, 0.5633, 0.8536], ["W", "4e", 0.0112, 0.1563, 0.4186], ["W", "4e", 0.4269, 0.5546, 0.5838], ["O", "4e", 0.1237, 0.0736, 0.5746], ["O", "4e", 0.1437, 0.7515, 0.7056], ["O", "4e", 0.1606, 0.1358, 0.974], ["O", "4e", 0.1779, 0.0232, 0.3875], ["O", "4e", 0.2235, 0.7264, 0.5465], ["O", "4e", 0.3797, 0.0856, 0.1718], ["O", "4e", 0.374, 0.1885, 0.83], ["O", "4e", 0.4223, 0.635, 0.4464]], "relaxed_in": "r²SCAN", "starting_structure": "a calculated one from the Materials Project"}, "ground_state": {"method": "r²SCAN", "program": "dft", "energy_above_hull_meV_per_atom": 35, "magnetic_order": "none"}, "notes_on_the_results": {"notes": ["Without the coupling, neither edge is a threefold level that lies clear of the other bands, so no split-off energy is given.", "The remaining notes are on the crystal's structure and ground state.", "The crystal lies 35 meV per atom above another structure of this formula, one from the Materials Project in space group I4_1/a."]}, "run_times": {"this_property": ["r²SCAN+SOC single point with band energies (48 atoms, 18 k-points, with a search for the band edges over many further k-points): 72 s on 16 vCPUs (AMD EPYC)."]}}